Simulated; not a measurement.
{"fragment": "Si3H8", "formula": "Si3H8", "covered_by": "CO*, 4 in the cell, or 3.6 a nm²", "face": "CoSi₂(111)", "about": "Part of a network of reactions for the thermal atomic layer deposition of CoSi2 on itself. The slab was cut from the crystal at rev-vdW-DF2's lattice (a = 5.349 Å), and is 10.7 Å thick, with its lowest 50% of atoms held and Si outermost. In rev-vdW-DF2 it had the lowest surface energy of 18 endings of 9 low-index faces that aren't polar, each in its smallest cell, at chemical potentials midway between those of the film's equilibria with its two neighbouring solids. In rev-vdW-DF2's tests of this slab with Cl, CO and an adatom, a finer k-mesh than the energies' moved an energy of adsorption by up to 0.02 eV (1.6%), a wider cell (where the site was the same) by 0.01 eV (1.2%), and more held layers by 0.09 eV (7.5%), where the percentages are of those energies' mean size.", "method": "Plane-wave PAW DFT in our DFT code. rev-vdW-DF2 made the structures and vibrations, from starts that learned potentials proposed, and r²SCAN+rVV10, optB88-vdW and RPBE are single points on those structures. optB88-vdW is close kin to rev-vdW-DF2, so their agreement shows little. RPBE has no dispersion, so it binds large fragments too weakly, to the slab and to each other. A star marks what is adsorbed. Energies are electronic, with no zero-point energy unless they say so. PET-MAD ran with D3 dispersion. The slab is Co36Si72, with its lowest 54 atoms held, in a cell of 1.12 nm² by 30 Å, with a dipole correction. Its k-mesh is 2×2 shifted for structures and 3×3 shifted for energies, which are extrapolated from a Gaussian smearing of 0.2 eV. Each energy had a search for lower electronic states. rev-vdW-DF2's also tested for a magnet, and the other methods have spin only where it found one. In a bond or a structure the slab's atoms are marked (s) and the layer's (l), and z is from the slab's highest atom under the layer alone. Atoms count as bonded within 1.22 times the sum of their covalent radii plus 0.1 Å, and hollows of different stacking aren't told apart. Wavenumbers are with the slab held still, so by the reduced mass the stretch of a bond to one of its atoms is too low, by up to about half where that atom is much the lighter. The layer is held still too, so the stretch of a heavy atom's bond to one of its light atoms can be several times too low. The layer's copies are spectators, and whatever the equation names is added to them. Every structure has that same count, which stay whole on the slab but are arranged anew, and its energy is taken against the layer alone, as its own search arranged it, which needn't be the lowest way. What is added can squeeze the spectators into the rest of a small cell, which can cost more than on a wide face at this coverage. Only a metal atom that is added, bare or in a complex, may bond to spectators, and not if one of its ligands is their like. Any other bond to one counts as another species, and so as another step. Whether such a layer would form, or last at a process's temperature, isn't tested here.", "the_layer_alone_in_rev-vdW-DF2": {"copies_by_their_bonds": {"C to 1 Co": 4}}, "known_errors": ["Against 9 binding energies of H, O and small molecules on Ru, Rh and Ir, derived from measurements, the mean absolute error was 0.33 eV (29% of the mean size) in rev-vdW-DF2, 0.49 (43%) in r²SCAN+rVV10, 0.33 (29%) in optB88-vdW and 0.29 (25%) in RPBE. In rev-vdW-DF2, all of them were too strong. RPBE's error is mostly that of NH₃ and two alkanes, which it binds too weakly or not at all. In rev-vdW-DF2, 7 differences between them of over 0.2 eV (0.61 on average) were 25% off, and 100% had the right sign. So rev-vdW-DF2 missed our pass mark (0.2 eV and 25%, with differences under 50% off and 85% right in sign). Trends between faces are barely tested. No measured case had a halogen, a precursor or a large ligand, or was on Mo or a compound.", "That check is of clean faces. Among spectators only two values were checked, water's binding among O on Ru and CO's barrier to burning among O on Rh (with 0.44 of a layer, against the measured 0.5), and the mean absolute error was 0.18 eV (20% of the mean size) in rev-vdW-DF2, 0.33 (37%) in r²SCAN+rVV10, 0.18 (21%) in optB88-vdW and 0.27 (30%) in RPBE. These are too few for a pass.", "A lower arrangement may exist. A fragment that is no step's reactant has seldom had such a start.", "Of 161 random states and tops on covered faces, a search twice as long from another seed found one lower by over 0.1 eV for 29 (18%), by 1.12 eV at most, and only a higher one for 25. It found one for 1 of the 2 that had none.", "In 14 random cases with no spin in the narrower cells, VASP's r²SCAN+rVV10 gave the saddles' heights over their two ends within 0.008 eV of this program's on average (1.0% of their mean size), and 0.04 eV at worst."], "search": "The learned potential PET-MAD relaxed 56 starts, and then 32 changes to the lowest. The starts brought the free molecule down onto the layer or into a hole in it, or took its poses from the clean face, so a lower form may lie behind a barrier. Another learned potential relaxed the lowest again. DFT relaxed 5 of the proposed structures.", "reaction": "Si3H8(g) → Si3H8*", "its_energy_eV": {"covered": {"rev-vdW-DF2": -0.49, "r²SCAN+rVV10": -0.47, "optB88-vdW": -0.65, "RPBE": 0.38, "range": "1.03 eV, 207% of their mean size (0.18 eV without RPBE)", "signs": "differ, but only by RPBE's"}, "clean": {"rev-vdW-DF2": -0.52, "r²SCAN+rVV10": -0.5, "optB88-vdW": -0.63, "RPBE": 0.28}}, "rise_from_the_clean_face_eV": {"rev-vdW-DF2": 0.03, "r²SCAN+rVV10": 0.03, "optB88-vdW": -0.02, "RPBE": 0.09, "range": "0.11 eV, of values near zero (0.05 eV without RPBE)", "signs": "too near zero to tell"}, "in_rev-vdW-DF2": {"bonded": "it lies clear of the slab", "bonded_on_the_clean_face": "no bond to the slab", "bonds_to_the_slab_Å": "none, and the nearest contact is 2.72 Å", "own_bonds_Å": {"Si1–H2": 1.5, "Si1–H3": 1.49, "Si1–H4": 1.49, "Si1–Si5": 2.36, "Si5–H6": 1.5, "Si5–H7": 1.5, "Si5–Si8": 2.35, "Si8–H9": 1.5, "Si8–H10": 1.49, "Si8–H11": 1.49}, "bader_charge_e": 0.01, "bader_charges_e": {"Si1": 1.94, "Si5": 1.24, "Si8": 1.96}, "work_function_eV": {"the_layer_alone": 5.38, "with_it": 5.15}, "wavenumbers_cm-1": "32 38 50 61 67 97 108 155 174 321 366 412 428 453 542 558 679 694 836 845 882 901 907 911 916 2067 2116 2131 2135 2150 2157 2161 2168", "to_the_nearest_spectators_Å": ["Si5–O(l) 3.48", "Si8–O(l) 3.55", "Si8–O(l) 3.79"], "structure_Å": "Si1 0.00 0.00 3.74; H2 0.79 1.15 3.21; H3 0.28 -1.19 2.88; H4 0.45 -0.31 5.13; Si5 -2.29 0.52 3.84; H6 -2.48 1.49 4.97; H7 -2.74 1.21 2.58; Si8 -3.67 -1.35 4.15; H9 -3.96 -1.99 2.83; H10 -3.00 -2.36 5.03; H11 -4.97 -0.95 4.77; O(l) -1.08 3.53 2.60; O(l) -1.31 -3.51 2.61; O(l) -6.90 -0.11 2.61"}, "run_times": ["a search for a fragment's layers with the learned potential PET-MAD (144 atoms): 5,457 s on 16 vCPUs (AMD EPYC).", "anneals by molecular dynamics, and relaxations with a learned potential, and not DFT (116 atoms): 148 s on one shared H100.", "relaxations with a learned potential, and not DFT, 2 runs (116 to 127 atoms): 1 to 2 s each on one shared H100.", "rev-vdW-DF2 relaxation of a slab in our DFT code, 8 runs (116 to 127 atoms): 117 to 616 s each on 16 vCPUs (AMD EPYC, Intel Xeon).", "rev-vdW-DF2 single point on a slab in our DFT code, with a search for lower electronic states, 4 runs (116 to 127 atoms): 44 to 869 s each on 16 vCPUs (AMD EPYC, Intel Xeon).", "a search for a fragment's poses with the learned potential PET-MAD (119 atoms): 894 s on 16 vCPUs (AMD EPYC).", "a search for a fragment's poses among spectators with the learned potential PET-MAD (127 atoms): 609 s on 16 vCPUs (Intel Xeon).", "r²SCAN+rVV10 single point on a slab in our DFT code, with a search for lower electronic states, 2 runs (116 to 127 atoms): 397 to 807 s each on 16 vCPUs (Intel Xeon).", "optB88-vdW single point on a slab in our DFT code, with a search for lower electronic states, 2 runs (116 to 127 atoms): 160 to 260 s each on 16 vCPUs (AMD EPYC, Intel Xeon).", "RPBE single point on a slab in our DFT code, with a search for lower electronic states, 2 runs (116 to 127 atoms): 39 to 51 s each on 16 vCPUs (AMD EPYC).", "rev-vdW-DF2 force constants of an adsorbate by finite differences in our DFT code, 2 runs (127 atoms): 634 to 637 s each on 16 vCPUs (Intel Xeon)."]}